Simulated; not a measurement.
{"formula": "SrCuTaS4", "space_group": "P2_1/m", "property": "effective masses", "method": {"name": "r²SCAN+rVV10 without spin–orbit coupling or phonons, as the bare bands' conductivity masses, averaged over each edge's carriers at 300 K", "program": "The DFT code and BoltzTraP2 26.3.1", "known_error": "In our tests against HSE06 with spin–orbit coupling, r²SCAN's mean masses were 8% off for the electrons of 12 semiconductors and 13% off for the holes of nine, which were mostly too light."}, "notes": ["A carrier's mass is the harmonic mean over directions.", "The distance to the next band is the least at one k-point, among the states within 0.1 eV of the edge.", "Spin–orbit coupling on its heavy atoms can change the masses markedly.", "Coordinates of k are in the reciprocal axes of the conventional cell.", "The remaining notes are on the crystal's structure and ground state.", "r²SCAN+rVV10 puts Cu's and Ag's filled d levels too high, so such a compound's gap is typically 0.6 to 1.1 eV too narrow, and can close."], "structure": {"cell": {"a": 5.682, "b": 7.841, "c": 7.777, "beta": 100.26}, "sites": [["Sr", "2e", 0.1874, 0.25, 0.1058], ["Cu", "2e", 0.3026, 0.25, 0.6957], ["Ta", "2e", 0.7929, 0.25, 0.6958], ["S", "2e", 0.495, 0.25, 0.4595], ["S", "2e", 0.6158, 0.25, 0.937], ["S", "4f", 0.0515, 0.024, 0.7311]], "relaxed_in": "r²SCAN+rVV10", "starting_structure": "a calculated one from the Alexandria database"}, "values": {"electron_mass_mₑ": 2.0, "electron_masses_by_direction_mₑ": {"at 2° from [10−1]": 1.3, "at 20° from [101]": 2.3, "along b": 3.4}, "electron_density_of_states_mass_mₑ": 4.5, "effective_density_of_conduction_states_at_300_K_per_cm3": 2.4e+20, "conduction_bottom_at": "near k = (0.3, 0.04, −0.22)", "distance_to_the_next_conduction_band_eV": 0.0, "hole_mass_mₑ": 2.8, "hole_masses_by_direction_mₑ": {"at 5° from the normal to the bc plane": 1.6, "along b": 2.9, "at 5° from c": 8.4}, "hole_density_of_states_mass_mₑ": 3.5, "effective_density_of_valence_states_at_300_K_per_cm3": 1.7e+20, "valence_top_at": "zone-boundary point k = (0.5, 0, 0)", "distance_to_the_next_valence_band_eV": 0.05}, "ground_state": {"method": "r²SCAN+rVV10", "program": "dft", "energy_above_hull_meV_per_atom": 105, "magnetic_order": "none"}, "run_times": {"this_property": ["r²SCAN+rVV10 single point with band energies, 5 runs (14 atoms, 36 k-points): from 14 s (bands at 282 k-points) to 20 s (bands at 320 k-points) on 16 vCPUs (AMD EPYC), summing to 82 s.", "r²SCAN+rVV10 single point with band energies, 2 runs (14 atoms, 36 k-points): 9 s (bands at 1 k-point) and 11 s (bands at 9 k-points) on 4 vCPUs (AMD EPYC).", "BoltzTraP2, band interpolation and Boltzmann transport (14 atoms, 9 bands, 566 irreducible k-points): 17 s on 4 vCPUs (Intel Xeon).", "Together these used 24 vCPU-minutes."]}}